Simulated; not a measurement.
{"formula": "AlTi4N2S", "space_group": "P-6m2", "property": "orbital make-up of the electronic states", "method": {"name": "r²SCAN, with Löwdin's projections of the states", "program": "our DFT code", "known_error": "In our tests on 61 crystals, our DFT code and VASP agreed within 0.05 eV on a centre and 1 point on a share nine times in ten, but another choice of orbitals often changes a share by 10 to 60% of itself, and typically moves a centre by 0.1 eV, or by 0.3 for an early metal's d and 0.7 for a metal's p."}, "notes": ["Our DFT code projects the states on free atoms' orbitals, made orthogonal by Löwdin's method, and our own script averages over energy, so counts and shares are approximate.", "A shell's centre is the mean energy of the middle 80% of its filled states, over all its element's atoms, and its marks are the means around their 10% and 90% points. Its count includes its share of the bonds, so a formally empty shell has one too.", "What a shell has below the lowest energy that is counted, as in the 2s bands of N, O and F, is left out, so its count can be short.", "Energies are from the Fermi level, and states are counted down to −12 eV. A shell may have gaps between its marks, so its centre is a mean and needn't be a level. Weight in a distant band can pull a mark far out, and the centre too.", "Densities of states are of both spins, and are converged to about 5%, except beside narrow peaks and in dips. Those at the Fermi level are averaged over about 0.1 eV, so beside a steep edge they take in its tail.", "The rest of the states lies in shells that aren't named, such as most elements' outer s, or in no orbital, as between the atoms. Most metals' empty p shells aren't projected on, so their neighbours' counts and shares take in part of that weight."], "structure": {"cell": {"a": 3.077, "c": 12.328}, "sites": [["Al", "1a", 0, 0, 0], ["Ti", "2g", 0, 0, 0.3619], ["Ti", "2h", "1/3", "2/3", 0.1803], ["N", "2i", "2/3", "1/3", 0.2685], ["S", "1d", "1/3", "2/3", 0.5]], "relaxed_in": "r²SCAN", "starting_structure": "a calculated one from the Open Quantum Materials Database"}, "values": {"filled_shells": {"Al 3p": {"electrons_per_atom": 2.3, "centre_eV": -2.89, "lower_mark_eV": -6.6, "upper_mark_eV": -1.2}, "Ti 3d": {"electrons_per_atom": 2.7, "centre_eV": -2.94, "lower_mark_eV": -6.4, "upper_mark_eV": -0.4}, "N 2p": {"electrons_per_atom": 4.1, "centre_eV": -5.7, "lower_mark_eV": -7.0, "upper_mark_eV": -4.8}, "S 3p": {"electrons_per_atom": 4.6, "centre_eV": -5.7, "lower_mark_eV": -7.8, "upper_mark_eV": -3.2}}, "states_at_the_fermi_level_per_eV_per_atom": 0.54, "mean_states_per_eV_per_atom_in_ranges_from_the_fermi_level": {"−1.5 to 0 eV": 0.37, "−0.3 to 0 eV": 0.45, "0 to 0.3 eV": 0.52, "0 to 1.5 eV": 0.7}, "shares_at_the_fermi_level_percent": {"Ti 3d": 87, "Al 3p": 4, "N 2p": 3, "S 3p": 1, "the rest": 5}, "states_at_the_fermi_level_per_eV_per_atom_of_its_element": {"Al 3p": 0.17, "Ti 3d": 0.94, "N 2p": 0.065, "S 3p": 0.048}}, "ground_state": {"method": "r²SCAN", "program": "our DFT code", "energy_above_hull_meV_per_atom": 56, "magnetic_order": "none"}, "notes_on_the_results": {"notes": ["Within 1.5 eV of the Fermi level the density of states, per eV and atom and averaged over about 0.1 eV, is highest (1.01) at the upper end of that range. Within 1.5 eV of the Fermi level it is lowest (0.22) at −0.60 eV."]}, "run_times": {"this_property": ["Our DFT code, r²SCAN single point with density of states (8 atoms, 507 k-points, 3,750-point k-mesh for the density of states): 37 s on 4 vCPUs (AMD EPYC)."]}}